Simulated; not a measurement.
{"title": "The resistivity that dilute C adds to Al2La", "method": "Plane-wave PAW DFT in our DFT code, at 570 eV with a Fermi–Dirac smearing of 0.1 eV. In a small cell of 96 sites, r²SCAN relaxed each defect from one or more shaken starts with no symmetry, and the lowest end was searched for lower electronic and magnetic states in each functional but LAK, which is run without spin, and only where r²SCAN finds no moment. A moment that gains under 0.01 eV is dropped. That form, and up to two within 0.2 eV of it, were then relaxed with their symmetry held in a large cell of 192 sites at the crystal's own lattice, which chose between them. The resistivity is that of a lone defect in the infinite metal, to all orders in the large cell's self-consistent potential (on 3×3×3 k-points), and is averaged over its equivalent sites and orientations. One at.% is one defect for each 100 of the crystal's atoms. PBEsol, RPBE and LAK take the same structure, scaled to their own volume of the crystal. It's the cold, dilute limit, with no phonons, clusters or Kondo effect, and with no spin–orbit coupling unless that is named.", "our tests": "In our r²SCAN tests on about ten symmetric defects in six good metals, a denser mesh or a smearing of 0.04 eV changed the resistivity by at most 2%, and a cell of half the size by at most 4% (or 5% for one very weak scatterer). On 28 impurities' places, about twice as many fresh starts of the same kinds found nothing lower by more than about 0.01 eV, but other kinds of start often did. The functionals' spread is no bound on the error. Every guest between the sites also had a separate search, which began with it in a host atom's place. That found a lower form for about one in twelve, all in compounds, and their records give that form or tell of it. About half of all the guests between the sites also had a wider search in VASP, which led to a form lower than ours for about 4% of them, so some of the rest probably have one too. Where H, B, C, N, O, F, P, S, Cl or Ar stands for a host atom, it was also searched from farther off that site. That found a lower form or pair at about one site in five, as their records say. Other guests had that search only in a few roomy hosts. About 600 of the searched sites also had a wider search in VASP, which led to a still lower form or pair at about 4% of them, so some of the rest probably have one too.", "lab check": "This method passed its lab check on elemental metals. The main method differed from the measured residual resistivities of 67 solutes and vacancies, in 12 elemental metals, by 30% on average, where our limit for passing is 35%. The 6 vacancies were off by a factor of 1.6 on average (5 too high), and the 12 solutes in cobalt by a factor of 1.6 on average (11 too low). The worst was a magnetic solute, too low by a factor of 4.9 in r²SCAN, but within a quarter in three other functionals. The main method differed from 6 less certain values, among them Ru's only two, by a factor of 2.3 on average. We found no measurement for Rh, Ir or a compound.", "host": {"formula": "Al2La", "structure": "C15", "space group": "Fd-3m (227)", "a, b and c in r²SCAN, Å": [8.135, 8.135, 8.135]}, "defects": [{"defect": "C between the sites", "the added resistivity in the dilute limit, in µΩ·cm per at.%, as a mean over directions": {"r²SCAN": 34.5, "PBEsol": 33.3, "RPBE": 33.0, "LAK": 34.1}, "the methods' range, as % of their mean": 4, "that resistivity from the small cell, in r²SCAN": {"relaxed": 35.4}, "the relaxed defect, in r²SCAN": {"nearest atoms' distances from it, Å (and those of their sites in the perfect crystal)": ["3 Al at 2.00 (1.90)", "1 La at 2.32 (2.02)"], "largest move of a host atom, Å": 0.3, "swelling of the crystal at a fixed number of sites, Å³, from the stress": 8.3, "Bader charge, e": -2.77, "host atoms' median Bader charges, e": {"La": 1.1, "Al": -0.55}}, "search": {"starts": 7, "of which ended in this form": 4, "next lowest ends, in r²SCAN": [{"eV higher, in the small cell": 0.43, "nearest atoms": {"Al": 2, "La": 1}, "shortest distance, Å": 1.94}]}}, {"defect": "C bound to a vacancy on the La site", "the added resistivity in the dilute limit, in µΩ·cm per at.%, as a mean over directions": {"r²SCAN": 67.4, "PBEsol": 65.8, "RPBE": 67.1, "LAK": 69.5}, "the methods' range, as % of their mean": 5, "that resistivity from the small cell, in r²SCAN": {"relaxed": 69.5, "with the host's atoms left on their sites": 44.0}, "the relaxed defect, in r²SCAN": {"nearest atoms' distances from it, Å (and those of their sites in the perfect crystal)": ["3 Al at 2.07 (1.93)"], "largest move of a host atom, Å": 0.8, "distance from the site's middle, Å": 1.95, "swelling of the crystal at a fixed number of sites, Å³, from the stress": 1.6, "Bader charge, e": -2.82, "host atoms' median Bader charges, e": {"La": 1.1, "Al": -0.55}}, "search": {"starts": 6, "of which ended in this form": 3, "next lowest ends, in r²SCAN": [{"eV higher, in the small cell": 1.01, "nearest atoms": {"Al": 2, "La": 2}, "shortest distance, Å": 1.95}, {"eV higher, in the small cell": 1.04, "nearest atoms": {"Al": 4}, "shortest distance, Å": 2.01}]}, "doubts": ["Some of these results are doubtful; see the notes after them."], "notes_on_the_results": {"doubts": ["A host atom has moved 0.80 Å from its site, so the name says only how the defect began, and the method is less reliable for it."]}}, {"defect": "C beside a vacancy on the Al site", "the added resistivity in the dilute limit, in µΩ·cm per at.%, as a mean over directions": {"r²SCAN": 48.9, "PBEsol": 44.0, "RPBE": 45.6, "LAK": 52.0}, "the methods' range, as % of their mean": 17, "that resistivity from the small cell, in r²SCAN": {"relaxed": 50.0, "with the host's atoms left on their sites": 42.3}, "the relaxed defect, in r²SCAN": {"nearest atoms' distances from it, Å (and those of their sites in the perfect crystal)": ["2 Al at 1.97 (1.94)", "1 La at 2.31 (2.06)"], "largest move of a host atom, Å": 0.25, "distance from the site's middle, Å": 1.77, "swelling of the crystal at a fixed number of sites, Å³, from the stress": 1.2, "Bader charge, e": -2.35, "host atoms' median Bader charges, e": {"La": 1.1, "Al": -0.55}}, "search": {"starts": 6, "of which ended in this form": 4, "next lowest ends, in r²SCAN": [{"eV higher, in the large cell": 0.16, "nearest atoms": {"Al": 3}, "shortest distance, Å": 2.1}, {"eV higher, in the small cell": 0.36, "nearest atoms": {"Al": 2, "La": 2}, "shortest distance, Å": 2.12}]}, "doubts": ["Some of these results are doubtful; see the notes after them."], "notes_on_the_results": {"doubts": ["In r²SCAN it lies 0.2 eV above two separate defects, C between the sites and a vacancy on the Al site, so it's probably only metastable against parting into those."]}}], "where it sits": {"about": "Each place's energy over the lowest one's, in eV, with any host atom that it replaces returned to the crystal. Vibrations are left out, and this doesn't say how much dissolves. The energies depend on the host's chemical potentials, and are given at the two outer bounds, where one of its own point defects costs nothing. A compound that forms a second phase first can stop an eV or more short of either. A functional is left out if those defects lack it, or if in it they would form by themselves. A place that is lowest at both bounds is lowest at any composition, and otherwise these don't settle it.", "at the bound that is rich in Al": {"between the sites": {"r²SCAN": 0.26, "PBEsol": 0.0, "RPBE": 0.34}, "bound to a vacancy on the La site": {"r²SCAN": 0.0, "PBEsol": 0.01, "RPBE": 0.0}, "beside a vacancy on the Al site": {"r²SCAN": 2.39, "PBEsol": 2.12, "RPBE": 2.28}}, "at the bound that is rich in La": {"between the sites": {"r²SCAN": 0.0, "PBEsol": 0.0, "RPBE": 0.0}, "bound to a vacancy on the La site": {"r²SCAN": 2.39, "PBEsol": 2.4, "RPBE": 1.96}, "beside a vacancy on the Al site": {"r²SCAN": 0.81, "PBEsol": 0.92, "RPBE": 0.79}}, "halfway between those": {"between the sites": {"r²SCAN": 0.0, "PBEsol": 0.0, "RPBE": 0.0}, "bound to a vacancy on the La site": {"r²SCAN": 1.06, "PBEsol": 1.2, "RPBE": 0.81}, "beside a vacancy on the Al site": {"r²SCAN": 1.47, "PBEsol": 1.52, "RPBE": 1.37}}}, "series": ["The resistivity of C between the sites in conductors for wiring", "The resistivity of foreign atoms between the sites of Al2La", "The resistivity of C in place of an atom in conductors for wiring", "The resistivity of foreign atoms on the La site of Al2La", "The resistivity of foreign atoms on the Al site of Al2La"], "structures, in r²SCAN": {"crystal": {"primitive vectors, Å": [[0.0, 4.0677, 4.0677], [4.0677, 0.0, 4.0677], [4.0677, 4.0677, 0.0]], "atoms, Å": ["La 0 0 0", "La 2.0338 2.0338 2.0338", "Al 5.0846 5.0846 5.0846", "Al 5.0846 3.0508 3.0508", "Al 3.0508 5.0846 3.0508", "Al 3.0508 3.0508 5.0846"], "supercell, in primitive vectors": [[-2, 2, -2], [2, -2, -2], [-2, -2, 2]]}, "C between the sites": {"place in the crystal, Å": [3.198, 3.198, 3.198], "nearest atoms, from there": ["C 0 0 0", "Al 1.991 -0.114 -0.114", "Al -0.114 1.991 -0.114", "Al -0.114 -0.114 1.991", "La -1.339 -1.339 -1.339", "La -3.111 0.827 0.827", "La 0.827 -3.111 0.827", "La 0.827 0.827 -3.111", "Al 1.942 1.942 1.942", "Al 1.924 -2.237 -2.237", "Al -2.237 1.924 -2.237", "Al -2.237 -2.237 1.924", "La -1.176 2.957 2.957", "La 2.957 -1.176 2.957", "La 2.957 2.957 -1.176", "Al -0.151 -2.184 3.901", "Al -0.151 3.901 -2.184", "Al -2.184 -0.151 3.901", "Al -2.184 3.901 -0.151", "Al 3.901 -0.151 -2.184", "Al 3.901 -2.184 -0.151", "Al -0.134 -2.205 -4.273", "Al -0.134 -4.273 -2.205", "Al -2.205 -0.134 -4.273", "Al -4.273 -0.134 -2.205", "Al -2.205 -4.273 -0.134", "Al -4.273 -2.205 -0.134"]}, "C bound to a vacancy on the La site": {"place in the crystal, Å": [0.0, 0.0, 0.0], "nearest atoms, from there": ["C -1.123 -1.123 -1.123", "La 1.497 -1.618 -1.618", "La -1.618 1.497 -1.618", "La -1.618 -1.618 1.497", "La 1.893 1.893 1.893", "Al 3.116 1.097 -1.026", "Al 3.116 -1.026 1.097", "Al 1.097 3.116 -1.026", "Al -1.026 3.116 1.097", "Al 1.097 -1.026 3.116", "Al -1.026 1.097 3.116", "Al -1.152 -1.152 -3.194", "Al -1.152 -3.194 -1.152", "Al -3.194 -1.152 -1.152", "Al 1.154 1.154 -3.2", "Al 1.154 -3.2 1.154", "Al -3.2 1.154 1.154", "Al 1.011 -1.015 -5.021", "Al -1.015 1.011 -5.021", "Al 1.011 -5.021 -1.015", "Al -1.015 -5.021 1.011", "Al -5.021 1.011 -1.015", "Al -5.021 -1.015 1.011", "Al 5.044 -1.01 -1.01", "Al -1.01 5.044 -1.01", "Al -1.01 -1.01 5.044"]}, "C beside a vacancy on the Al site": {"place in the crystal, Å": [5.085, 5.085, 5.085], "nearest atoms, from there": ["C -1.761 -0.119 -0.119", "Al -2.011 -0.067 -2.077", "Al -2.011 -2.077 -0.067", "Al 2.067 0.065 2.049", "Al 2.067 2.049 0.065", "Al 0.086 2.103 2.103", "Al -0.013 -2.111 -2.111", "La -1.031 2.857 -0.947", "La -1.031 -0.947 2.857", "La 3.055 -1.007 -1.007", "La 1.042 -3.071 0.986", "La 1.042 0.986 -3.071", "La -3.205 1.159 1.159", "Al -2.046 -4.031 2.019", "Al -2.046 2.019 -4.031", "Al 2.022 -2.018 4.045", "Al 2.022 4.045 -2.018", "Al 4.067 -2.031 2.036", "Al 4.067 2.036 -2.031", "Al -2.016 4.109 2.056", "Al -2.016 2.056 4.109", "Al 2.058 -2.063 -4.085", "Al 2.058 -4.085 -2.063", "Al -4.124 -2.07 2.067", "Al -4.124 2.067 -2.07", "La -5.04 -0.995 -0.995"]}}, "run_times": ["r²SCAN relaxation of the perfect crystal in our DFT code (6 atoms): 13 s on 8 vCPUs (AMD EPYC).", "r²SCAN relaxations from several starts, without symmetry, in our DFT code, 3 runs (96 to 97 atoms): 2,060 to 10,584 s each on 16 vCPUs (AMD EPYC, Intel Xeon).", "r²SCAN search for lower electronic states in our DFT code, 3 runs (96 to 97 atoms): 608 to 776 s each on 16 vCPUs (AMD EPYC, Intel Xeon, Intel Xeon 6975P-C).", "PBEsol stresses of the perfect crystal, for its volume, in our DFT code (6 atoms): 17 s on 8 vCPUs (AMD EPYC).", "PBEsol search for lower electronic states in our DFT code, 3 runs (96 to 97 atoms): 189 to 854 s each on 16 vCPUs (AMD EPYC, AMD EPYC 9755, Intel Xeon).", "RPBE stresses of the perfect crystal, for its volume, in our DFT code (6 atoms): 27 s on 8 vCPUs (Intel Xeon).", "RPBE search for lower electronic states in our DFT code, 3 runs (96 to 97 atoms): 233 to 963 s each on 16 vCPUs (AMD EPYC, Intel Xeon).", "r²SCAN relaxation in our DFT code, in which at least one calculation stopped for want of memory, 2 runs: 136 to 445 s each on 16 vCPUs (Intel Xeon).", "r²SCAN relaxation in our DFT code, 2 runs (192 to 193 atoms): 27 to 40 s each on one H100.", "r²SCAN residual resistivity in our DFT code, in which at least one calculation stopped for want of memory, 3 runs: 118 to 545 s each on 16 vCPUs (AMD EPYC, Intel Xeon 6975P-C).", "r²SCAN residual resistivity in our DFT code, 3 runs (192 to 193 atoms): 28 to 35 s each on one H100.", "PBEsol residual resistivity in our DFT code, in which at least one calculation stopped for want of memory, 3 runs: 176 to 358 s each on 16 vCPUs (AMD EPYC, AMD EPYC 9755, Intel Xeon 6975P-C).", "PBEsol residual resistivity in our DFT code, 3 runs (192 to 193 atoms): 25 to 33 s each on one H100.", "RPBE residual resistivity in our DFT code, in which at least one calculation stopped for want of memory, 2 runs: 107 to 209 s each on 16 vCPUs (AMD EPYC, Intel Xeon 6975P-C).", "RPBE residual resistivity in our DFT code, 2 runs (192 to 193 atoms): 26 to 44 s each on one H100.", "LAK stresses of the perfect crystal, for its volume, in our DFT code (6 atoms): 20 s on 8 vCPUs (Intel Xeon).", "LAK residual resistivity in our DFT code (193 atoms): 1,122 s on 16 vCPUs (Intel Xeon Platinum 8488C).", "r²SCAN residual resistivity in our DFT code, 5 runs (96 to 97 atoms): 117 to 415 s each on 16 vCPUs (AMD EPYC 9755, AMD EPYC 9R45, Intel Xeon, Intel Xeon 6975P-C).", "r²SCAN single point on the perfect supercell in our DFT code, 2 runs (96 to 192 atoms): 15 to 34 s each on 16 vCPUs (AMD EPYC).", "PBEsol single point on the perfect supercell in our DFT code (192 atoms): 32 s on 16 vCPUs (AMD EPYC).", "RPBE single point on the perfect supercell in our DFT code (192 atoms): 42 s on 16 vCPUs (AMD EPYC).", "r²SCAN stresses of the perfect crystal, for its volume, in our DFT code (6 atoms): 16 s on 8 vCPUs (Intel Xeon).", "r²SCAN relaxation in our DFT code, 2 runs (192 atoms): 429 to 562 s each on 16 vCPUs (AMD EPYC).", "RPBE residual resistivity in our DFT code (192 atoms): 437 s on 16 vCPUs (AMD EPYC).", "LAK residual resistivity in our DFT code, in which at least one calculation stopped for want of memory, 2 runs: 193 to 229 s each on 16 vCPUs (AMD EPYC, AMD EPYC 9755).", "LAK residual resistivity in our DFT code, 2 runs (192 atoms): 33 to 45 s each on one H100."]}